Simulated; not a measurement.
{"formula": "Ca5LaMg4", "space_group": "P4/mmm", "property": "magnetic ground state among collinear orders", "method": {"name": "r²SCAN", "program": "dft", "known_error": "On metals with no moment on V to Ni or in an f shell in our tests, it told rightly whether a magnet has a net moment or is an antiferromagnet in 4 of 7, gave moments to 7 of 18 that have no magnetic order, and made weak magnets' moments several times too large. Its competing phases and elements may have used any of our builds. Put on one zero, their energies agreed within 0.13 meV per atom in nine of ten, but about one magnetic run in fifty ended in another state."}, "notes": ["The moments are spins alone, and a site's is that within a sphere whose radius is about 0.4 of its atom's shortest bond.", "A label such as Ca3 counts that element's sites, in the structure's order.", "r²SCAN can give a metal moments that are too large, or that the real one lacks, and can choose the wrong order."], "caution": "Some of these results are doubtful; see the notes after them.", "structure": {"cell": {"a": 3.965, "c": 21.253}, "sites": [["Ca", "1a", 0, 0, 0], ["Ca", "2g", 0, 0, 0.1873], ["Ca", "2g", 0, 0, 0.3746], ["La", "1d", 0.5, 0.5, 0.5], ["Mg", "2h", 0.5, 0.5, 0.0926], ["Mg", "2h", 0.5, 0.5, 0.2826]], "relaxed_in": "r²SCAN", "starting_structure": "a calculated one from the Alexandria database"}, "values": {"magnetic_order": "antiferromagnetic", "kind_of_order_is_decided_in_this_method": true, "net_moment_μB_per_formula_unit": 0.0, "site_moments_μB": {"Ca3": [0.08, -0.08], "La": [0.59, -0.59]}}, "ground_state": {"method": "r²SCAN", "program": "dft", "energy_above_hull_meV_per_atom": 51}, "notes_on_the_results": {"notes": ["By their coarse meshes of k-points, the list's energies can be several meV off.", "Spins are parallel out to 20.22 Å, and opposed in all of the La–La pairs at 21.25 Å and in none at 21.35 Å. The spins form alternating (001) layers, 21.3 Å apart.", "This is the lowest state found from eight collinear starts. The list's distances and energies, per La, are from rougher runs with fewer k-points, on the structure relaxed from parallel spins. With the full k-points, and relaxed only where that promised a gain, this state lies 5.1 meV per La below parallel spins. Relaxing this order promised next to no gain, so its structure is the one to which the parallel start relaxed. The list leaves out the state without moments, which lies at +56."]}}